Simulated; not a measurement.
{"formula": "MgAlON", "space_group": "Pca2_1", "property": "Seebeck coefficient against doping and temperature", "of": {"carriers": "electrons"}, "method": {"name": "Boltzmann equation at a constant relaxation time, on HSE06's bands with spin–orbit coupling, as our own script fitted them to its levels and r²SCAN's", "program": "The DFT code and BoltzTraP2 26.3.1", "known_error": "In our only tests with gaps over 1 eV in r²SCAN, on three oxides and TiCoSb, whose gaps reach 2.2 eV, it fell short of all 14 measured coefficients, typically by a third."}, "notes": ["BoltzTraP2 interpolated the bands from 166 k-points that symmetry leaves distinct, and misses further points near the edges by about 1 meV.", "Each mass is that of one parabolic band with as many electrons and the same conductivity or Seebeck coefficient.", "The values without an axis are for grains of all orientations side by side.", "While one sign of carrier conducts, the coefficient depends on how the relaxation time changes with energy, and not on its length. The second set of values has scattering in proportion to the density of states, which in doped crystals missed measurements by more, nearly always falling short, and sometimes had the wrong sign.", "The highest power factor is sought among the dopings of 10¹⁷ to 10²¹ per cm³ that give the coefficient the carriers' own sign, and leave the Fermi level within 0.5 eV of the gap.", "Doping only moves the Fermi level in the static crystal's bands, which is crude at 10²¹ per cm³. Phonon drag and polarons are left out, and whether the crystal can be so doped or so heated isn't calculated.", "The remaining notes are on the crystal's structure and ground state.", "The gap in r²SCAN is typically 20 to 30% too narrow, by our tests."], "caution": "Some of these results are doubtful; see the notes after them.", "values": {"net_doping_per_cm3": [1e+18, 1e+19, 1e+20, 1e+21], "seebeck_coefficient_microvolt_per_K": {"300 K": [-352, -167, -47, null], "600 K": [-442, -249, -90, null], "900 K": [-496, -300, -126, null]}, "seebeck_coefficient_with_scattering_by_density_of_states_microvolt_per_K": {"300 K": [-303, -128, -27, null], "600 K": [-393, -202, -57, null], "900 K": [-444, -250, -85, null]}, "seebeck_coefficient_by_axis_microvolt_per_K": {"a": {"300 K": [-352, -167, -47, null], "600 K": [-442, -248, -90, null], "900 K": [-495, -300, -126, null]}, "b": {"300 K": [-352, -168, -48, null], "600 K": [-443, -250, -91, null], "900 K": [-497, -301, -128, null]}, "c": {"300 K": [-352, -167, -47, null], "600 K": [-441, -248, -90, null], "900 K": [-495, -299, -126, null]}}, "conductivity_over_relaxation_time_1e18_per_ohm_m_s": {"300 K": [0.083, 0.82, 7.7, null], "600 K": [0.081, 0.8, 7.5, null], "900 K": [0.078, 0.78, 7.4, null]}, "conductivity_over_relaxation_time_by_axis_1e18_per_ohm_m_s": {"a": {"300 K": [0.082, 0.81, 7.5, null], "600 K": [0.079, 0.79, 7.4, null], "900 K": [0.077, 0.76, 7.2, null]}, "b": {"300 K": [0.087, 0.86, 8.1, null], "600 K": [0.085, 0.84, 8.0, null], "900 K": [0.082, 0.82, 7.9, null]}, "c": {"300 K": [0.081, 0.8, 7.4, null], "600 K": [0.078, 0.78, 7.2, null], "900 K": [0.076, 0.75, 7.1, null]}}, "fermi_level_above_the_conduction_band_bottom_eV": {"300 K": [-0.04, 0.04, 0.22, null], "600 K": [-0.13, 0.0, 0.21, null], "900 K": [-0.25, -0.06, 0.19, null]}, "conductivity_mass_in_electron_masses": {"300 K": [0.34, 0.34, 0.37, null], "600 K": [0.35, 0.35, 0.37, null], "900 K": [0.36, 0.36, 0.38, null]}, "seebeck_mass_in_electron_masses": {"300 K": [0.33, 0.33, 0.34, null], "600 K": [0.34, 0.34, 0.34, null], "900 K": [0.34, 0.34, 0.35, null]}, "highest_power_factor_over_relaxation_time_1e10_W_per_m_K2_s": {"300 K": 2.4, "600 K": 6.6, "900 K": 12}, "doping_at_that_power_factor_per_cm3": {"300 K": 2e+19, "600 K": 5e+19, "900 K": 9e+19}, "seebeck_coefficient_at_that_power_factor_microvolt_per_K": {"300 K": -130, "600 K": -135, "900 K": -134}, "gap_of_these_bands_eV": 4.33}, "structure": {"cell": {"a": 5.525, "b": 6.355, "c": 5.062}, "sites": [["Mg", "4a", 0.0829, 0.1343, 0], ["Al", "4a", 0.0867, 0.6143, 0.0067], ["O", "4a", 0.067, 0.1382, 0.6016], ["N", "4a", 0.0975, 0.6105, 0.6374]], "relaxed_in": "r²SCAN", "starting_structure": "a calculated one from the Open Quantum Materials Database"}, "ground_state": {"method": "r²SCAN", "program": "dft", "energy_above_hull_meV_per_atom": 85, "magnetic_order": "none"}, "notes_on_the_results": {"notes": ["The bands are r²SCAN's, corrected by a fit to HSE06's own levels at 46 k-points. Near the edges the fit misses a point that is left out of it by about 1 meV, on average.", "The bands have a gap of 4.33 eV, against a gap of 3.57 eV in r²SCAN with spin–orbit coupling.", "Within 0.3 eV of their bottom, the conduction bands have minima at Γ (one valley).", "A null Seebeck coefficient at one doping is where the Fermi level would lie over 0.5 eV beyond the gap, which wasn't calculated."]}, "run_times": {"this_property": ["r²SCAN+SOC single point with band energies, 5 runs (16 atoms, 48 k-points): from 6 s (bands at 5 k-points) to 19 s (bands at 54 k-points) on 16 vCPUs (AMD EPYC), summing to 66 s.", "Gaussian-process model of a hybrid's correction to the bands, 3 runs: 1 to 2 s each on 4 vCPUs (Intel Xeon), summing to 5 s.", "HSE06+SOC single point with band energies, 2 runs (16 atoms, 24 k-points, light settings): 91 s (bands at 20 k-points) and 1.7 min (bands at 16 k-points) on 16 vCPUs (AMD EPYC).", "BoltzTraP2, band interpolation and Boltzmann transport (16 atoms, 14 bands, 166 irreducible k-points): 8 s on 4 vCPUs (Intel Xeon).", "BoltzTraP2, band interpolation and search for valleys (16 atoms, 14 bands, 166 irreducible k-points): 3 s on 4 vCPUs (Intel Xeon).", "Together these used 70 vCPU-minutes."]}}